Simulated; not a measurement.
{"formula": "Sr3Bi2Se6", "space_group": "R-3m", "property": "spin–orbit splittings at the band edges", "method": {"name": "r²SCAN with spin–orbit coupling", "program": "dft", "known_error": "In our tests on 11 semiconductors with no atom heavier than tellurium, r²SCAN's split-off energies were typically 5% under the measured ones (in Carrier and Wei, arXiv:cond-mat/0403409), while its gaps are usually too narrow, and its spin splittings have had only one test against measurement (Sakano et al., arXiv:1205.3005)."}, "notes": ["The bands, and so the gap, were made self-consistent with spin–orbit coupling, with no atom moved.", "The crystal has an inversion, which with time reversal keeps every level twofold, so no band's spins are split.", "The remaining notes are on the crystal's structure and ground state.", "The ground state's two gaps alone don't show whether spin–orbit coupling has inverted the bands.", "Without spin–orbit coupling, the gap in r²SCAN+rVV10 of a compound of Pb, Bi or Po can be far wider than the real one, as it is in PbTe and Bi₂Te₃.", "With spin–orbit coupling a gap in r²SCAN+rVV10 is usually too narrow, unless the bands are inverted, so it needn't be nearer the real one than the gap without."], "caution": "Some of these results are doubtful; see the notes after them.", "structure": {"cell": {"a": 4.297, "c": 61.436}, "sites": [["Sr", "3a", 0, 0, 0], ["Sr", "6c", 0, 0, 0.2734], ["Bi", "6c", 0, 0, 0.4541], ["Se", "6c", 0, 0, 0.0896], ["Se", "6c", 0, 0, 0.1888], ["Se", "6c", 0, 0, 0.3633]], "relaxed_in": "r²SCAN+rVV10", "starting_structure": "a calculated one, made by putting other elements into a structure from the Materials Project or the Crystallography Open Database and relaxing it with the learned potential PET-OMat"}, "values": {"r²SCAN_gap_without_the_coupling_eV": 0.99, "r²SCAN_gap_with_the_coupling_eV": 0.41, "valence_top_at": "Γ", "conduction_bottom_at": "Γ", "valence_spin_splitting_meV": 0, "valence_spin_splitting_coefficient_α_eV_Å": 0, "conduction_spin_splitting_meV": 0, "conduction_spin_splitting_coefficient_α_eV_Å": 0}, "ground_state": {"method": "r²SCAN+rVV10", "program": "dft", "energy_above_hull_meV_per_atom": 32, "magnetic_order": "none"}, "notes_on_the_results": {"notes": ["In so narrow a gap the coupling may have inverted the bands, which this calculation doesn't check.", "Without the coupling, neither edge is a threefold level that lies clear of the other bands, so no split-off energy is given."]}, "run_times": {"this_property": ["r²SCAN single point, 2 runs (11 atoms): 8 s (49 k-points) and 15 s (169 k-points) on 4 vCPUs (AMD EPYC).", "r²SCAN single point with band energies, 2 runs (11 atoms, 100 k-points): 11 s (bands at 3 k-points) and 25 s (bands at 48 k-points) on 4 vCPUs (AMD EPYC).", "r²SCAN+SOC single point with band energies (11 atoms, 49 k-points, with a search for the band edges over many further k-points): 13 s on 16 vCPUs (AMD EPYC).", "Together these used 7.4 vCPU-minutes."]}}